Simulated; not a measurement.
{"formula": "Hg3Te2Br2", "space_group": "I2_13", "property": "infrared spectrum", "method": {"name": "r²SCAN+rVV10, from the harmonic vibrations at Γ and the Born charges, with the response to a field in r²SCAN", "program": "dft", "known_error": "In our tests of r²SCAN on 200 measured infrared and Raman lines of 41 crystals, half of the frequencies were within 1.6% and nine in ten within 7%, soft ones worst, but no intensity was compared with a measurement."}, "notes": ["By symmetry, the optical modes are 3A + 3E, seen in Raman spectra alone; and 10T, seen in both Raman and infrared spectra.", "Only a few kinds of bond are examined in naming a mode's motion, so it may also stretch others.", "The lines are at their harmonic, transverse frequencies. Stability away from Γ wasn't calculated. Intensities are areas, averaged over directions and for a mole of the formula as it's written. A relative one has the largest as 100, and is null where symmetry forbids the line. Only the main shares of the kinetic energy are given.", "The values leave out spin–orbit coupling.", "The remaining notes are on the crystal's structure and ground state.", "The gap in r²SCAN+rVV10 is typically 20 to 30% too narrow, by our tests."], "caution": "Some of these results are doubtful; see the notes after them.", "structure": {"cell": {"a": 9.574}, "sites": [["Hg", "12b", 0.3084, 0, 0.25], ["Te", "8a", 0.2794, 0.2794, 0.2794], ["Br", "8a", 0.0199, 0.0199, 0.0199]], "relaxed_in": "r²SCAN+rVV10", "starting_structure": "a measured one from the Crystallography Open Database"}, "values": {"infrared_active_lines": 10, "strongest_line_cm-1": 83, "its_intensity_km_per_mol": 150, "total_intensity_km_per_mol": 560, "highest_polar_longitudinal_frequency_cm-1": 183, "lines": [{"frequency_cm-1": 14, "symmetry": "T", "relative_intensity": 2, "raman_active": true, "kinetic_energy": "Hg 96%"}, {"frequency_cm-1": 27, "symmetry": "T", "relative_intensity": 7, "raman_active": true, "kinetic_energy": "Hg 54%, Te 46%"}, {"frequency_cm-1": 34, "symmetry": "E", "relative_intensity": null, "raman_active": true, "kinetic_energy": "Hg 97%"}, {"frequency_cm-1": 42, "symmetry": "T", "relative_intensity": 59, "raman_active": true, "kinetic_energy": "Hg 71%, Te 25%"}, {"frequency_cm-1": 42, "symmetry": "A", "relative_intensity": null, "raman_active": true, "kinetic_energy": "Hg 99%"}, {"frequency_cm-1": 54, "symmetry": "A", "relative_intensity": null, "raman_active": true, "kinetic_energy": "Br 96%"}, {"frequency_cm-1": 62, "symmetry": "T", "relative_intensity": 8, "raman_active": true, "kinetic_energy": "Br 90%"}, {"frequency_cm-1": 66, "symmetry": "T", "relative_intensity": 43, "raman_active": true, "kinetic_energy": "Hg 73%, Br 25%"}, {"frequency_cm-1": 71, "symmetry": "E", "relative_intensity": null, "raman_active": true, "kinetic_energy": "Br 84%"}, {"frequency_cm-1": 74, "symmetry": "T", "relative_intensity": 91, "raman_active": true, "kinetic_energy": "Br 62%, Hg 30%"}, {"frequency_cm-1": 83, "symmetry": "T", "relative_intensity": 100, "raman_active": true, "kinetic_energy": "Br 91%"}, {"frequency_cm-1": 129, "symmetry": "E", "relative_intensity": null, "raman_active": true, "kinetic_energy": "Te 87%", "motion": "stretches Hg–Te"}, {"frequency_cm-1": 131, "symmetry": "T", "relative_intensity": 0, "raman_active": true, "kinetic_energy": "Te 91%", "motion": "stretches Hg–Te"}, {"frequency_cm-1": 135, "symmetry": "A", "relative_intensity": null, "raman_active": true, "kinetic_energy": "Te 97%", "motion": "stretches Hg–Te"}, {"frequency_cm-1": 171, "symmetry": "T", "relative_intensity": 40, "raman_active": true, "kinetic_energy": "Hg 52%, Te 48%", "motion": "stretches Hg–Te"}, {"frequency_cm-1": 181, "symmetry": "T", "relative_intensity": 21, "raman_active": true, "kinetic_energy": "Hg 53%, Te 47%", "motion": "stretches Hg–Te"}]}, "ground_state": {"method": "r²SCAN+rVV10", "program": "dft", "energy_above_hull_meV_per_atom": 0, "magnetic_order": "none"}, "notes_on_the_results": {"notes": ["The second strongest line, at 74 cm⁻¹, is 91% as strong as the strongest, so a small error could make them change places.", "The Born charges, as means over directions and each element's atoms, are 2.03 for Hg, −1.02 for Te and −2.03 for Br. A line's dipole needn't follow from the mean Born charges, since their principal values run from 1.70 to 2.58 for Hg, from −1.27 to −0.51 for Te and from −2.33 to −1.43 for Br. A flat surface's strongest phonon polariton, at which the permittivity is −1, lies at 100 cm⁻¹.", "The lowest vibration at Γ, at 14 cm⁻¹, is too near zero to tell whether the crystal would distort."]}, "run_times": {"this_property": ["r²SCAN+rVV10 finite-difference Γ-point phonons with their ground state (14 atoms, 32 k-points): 5 s on one H100 GPU.", "r²SCAN DFPT permittivity and Born charges with their ground state (14 atoms, 32 k-points, further k-points of its own for the field's response): 1.9 min on 4 vCPUs (Intel Xeon Platinum 8488C).", "Together these used 7.5 vCPU-minutes and 5 s of an H100."]}}